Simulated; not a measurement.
{"material": "monolayer GeSe on TiS₂", "family": "contacts to monolayer semiconductors", "design": {"channel": "GeSe", "contact": "TiS2", "face": null}, "system": "monolayer GeSe on TiS₂", "channel": "GeSe", "contact": "TiS₂", "contact_structure": "1T", "contact_face": "(0001)", "method": "One unstrained sheet on a slab of the contact, relaxed in r²SCAN+rVV10 by our DFT code, with 0.1 eV of Gaussian smearing, from a structure that the learned potential PET-MAD had chosen and relaxed. The free sheet's HSE06 band edges, with spin–orbit shifts from r²SCAN in VASP, are placed by the electrostatic potential at the sheet's innermost atoms. The values are the cells' weighted mean.", "check_against_measurements": {"summary": "Against published spectra of 18 monolayers on clean conductors (such as those of Bruix et al.), hole barriers were 0.20 eV off (root mean square, and 0.64 at worst), and the change from one channel to another 0.13 eV off, while three monolayer transistors' electron barriers (Xing et al. and Liu et al.) were 0.16 to 0.63 eV under the calculated ones. The change from one contact to another is much less sure: in those spectra it was 0.23 eV off, no better than predicting no change (0.20), and in devices, mostly of thicker flakes that were calculated as one sheet, it was 0.34 eV off against 0.42, a gain that rests on one laboratory's series, with only 5 of 14 large calculated changes measured at half their size or more. One more measured contact gave no result, as its relaxation didn't settle. A later comparison, with one spectrum each of MoSSe, WSSe, PtTe₂, phosphorene, arsenene and PbI₂ (such as that of Sakano et al.), was worse: their hole barriers were 0.38 eV off (0.73 for phosphorene), and a change of channel 0.41 eV, against 0.73 for predicting none. Beyond those, only the dichalcogenides of Mo and W, PtSe₂, InSe and GaSe were compared. The other properties, the metallic compounds and most of the other contacts weren't.", "properties": {"electron barrier": {"bar": "missed, with an error of 0.23 eV in a change of contact in spectra, against 0.20 for predicting no change, though it met the bar in devices and, over all the spectra, for a change of channel", "least_change_taken_as_resolved": "0.45 eV"}, "hole barrier": {"bar": "missed, with an error of 0.23 eV in a change of contact in spectra, against 0.20 for predicting no change, though it met the bar in devices and, over all the spectra, for a change of channel", "least_change_taken_as_resolved": "0.45 eV"}}, "failed": {"a barrier's change between two contacts, against spectra": "an error in a change of 0.23 eV, against a bar of 0.40 and 0.20 for predicting no change, though it beat that against devices"}}, "limits": "This is an ideal, clean and static contact to an undoped sheet, unlike a metal that is evaporated straight onto one. The free sheet's edges are moved rigidly, which leaves out the contact's screening of the gap and the mixing of their states. Barriers read from transistors can be far lower. Only pure Fe, Co and Ni have spin, and no charge density wave is looked for, though a contact's free top layer can relax into one. The sheet can shift one thin slab's work function by up to about 0.3 eV.", "definitions": "The electron barrier is the sheet's conduction edge less the Fermi level, and the hole barrier the Fermi level less its valence edge. The spacing is between the two facing planes of atoms. The work of separation parts the two without letting either relax.", "free_sheet": {"structure": "puckered", "lattice_A": [3.768, 4.628], "ionisation_energy_eV": 5.114, "electron_affinity_eV": 3.244}, "values": {"electron_barrier_eV": 1.81, "hole_barrier_eV": 0.06, "work_function_of_slab_underside_eV": 5.905, "vacuum_level_change_on_adding_sheet_eV": -0.761, "rigid_work_of_separation_J_per_m2": 0.38, "spacing_between_outer_planes_A": 3.091}, "cells": [{"contact_thickness": "2 layers", "contact_strains": [0.0258, -0.0355], "area_A2": 69.76, "weight": 0.527, "values": {"electron_barrier_eV": 1.813, "hole_barrier_eV": 0.058, "work_function_of_slab_underside_eV": 5.906, "vacuum_level_change_on_adding_sheet_eV": -0.759, "rigid_work_of_separation_J_per_m2": 0.379, "spacing_between_outer_planes_A": 3.1}, "largest_force_eV_per_A": 0.014, "structure_from_learned_potential": {"cell_A": [[7.537, 4.628, 0.0], [-7.537, 4.628, 0.0], [0.0, 0.0, 28.488]], "symbols": ["Ge", "Ge", "Se", "Se", "Ge", "Ge", "Se", "Se", "Ge", "Ge", "Se", "Se", "Ge", "Ge", "Se", "Se", "S", "S", "S", "S", "S", "S", "S", "Ti", "Ti", "Ti", "Ti", "Ti", "Ti", "Ti", "S", "S", "S", "S", "S", "S", "S", "S", "S", "S", "S", "S", "S", "S", "Ti", "Ti", "Ti", "Ti", "Ti", "Ti", "Ti", "S", "S", "S", "S", "S", "S", "S"], "positions_A": [[-0.418, 10.442, 18.825], [1.464, 12.785, 21.449], [-0.421, 11.058, 21.304], [1.46, 13.365, 18.989], [3.346, 5.856, 18.849], [5.23, 8.155, 21.48], [3.342, 6.427, 21.33], [5.231, 8.696, 19.014], [3.349, 10.412, 18.807], [5.22, 12.784, 21.462], [3.343, 11.056, 21.274], [5.218, 13.359, 19.005], [7.11, 10.455, 18.844], [8.992, 12.784, 21.488], [7.106, 11.053, 21.315], [8.988, 13.322, 19.026], [0.177, 0.145, 15.765], [2.337, 2.778, 15.761], [-0.886, 3.446, 15.774], [-4.126, 4.112, 15.778], [4.489, 5.431, 15.772], [1.259, 6.091, 15.782], [-1.977, 6.744, 15.773], [0.546, 2.119, 14.33], [2.693, 4.754, 14.349], [-0.536, 5.418, 14.348], [-3.763, 6.08, 14.329], [-2.681, 2.784, 14.351], [1.625, 8.061, 14.342], [5.926, 4.09, 14.339], [-1.287, 1.428, 12.932], [0.875, 4.079, 12.926], [-2.354, 4.729, 12.926], [-5.591, 5.387, 12.924], [3.028, 6.719, 12.937], [-0.203, 7.376, 12.933], [4.102, 3.415, 12.927], [0.0, 0.0, 9.841], [2.153, 2.644, 9.841], [-1.077, 3.306, 9.841], [-4.307, 3.967, 9.841], [4.307, 5.289, 9.841], [1.077, 5.95, 9.841], [-2.153, 6.611, 9.841], [0.359, 1.983, 8.422], [2.512, 4.628, 8.422], [-0.718, 5.289, 8.422], [-3.948, 5.95, 8.422], [-2.871, 2.644, 8.422], [1.436, 7.934, 8.422], [5.742, 3.967, 8.422], [-1.436, 1.322, 7.0], [0.718, 3.967, 7.0], [-2.512, 4.628, 7.0], [-5.742, 5.289, 7.0], [2.871, 6.611, 7.0], [-0.359, 7.272, 7.0], [3.948, 3.306, 7.0]]}, "structure_after_dft": {"cell_A": [[7.537, 4.628, 0.0], [-7.537, 4.628, 0.0], [0.0, 0.0, 28.488]], "symbols": ["Ge", "Ge", "Se", "Se", "Ge", "Ge", "Se", "Se", "Ge", "Ge", "Se", "Se", "Ge", "Ge", "Se", "Se", "S", "S", "S", "S", "S", "S", "S", "Ti", "Ti", "Ti", "Ti", "Ti", "Ti", "Ti", "S", "S", "S", "S", "S", "S", "S", "S", "S", "S", "S", "S", "S", "S", "Ti", "Ti", "Ti", "Ti", "Ti", "Ti", "Ti", "S", "S", "S", "S", "S", "S", "S"], "positions_A": [[-0.442, 10.434, 18.712], [1.435, 12.799, 21.337], [-0.444, 11.073, 21.196], [1.433, 13.373, 18.873], [3.332, 5.837, 18.725], [5.211, 8.16, 21.356], [3.327, 6.436, 21.213], [5.211, 8.741, 18.902], [3.317, 10.458, 18.744], [5.204, 12.798, 21.365], [3.316, 11.073, 21.224], [5.202, 13.342, 18.898], [7.091, 10.49, 18.758], [8.979, 12.787, 21.384], [7.087, 11.064, 21.243], [8.979, 13.339, 18.927], [0.143, 0.11, 15.714], [2.304, 2.747, 15.708], [-0.92, 3.409, 15.718], [-4.156, 4.071, 15.724], [4.451, 5.399, 15.713], [1.228, 6.052, 15.725], [-2.004, 6.708, 15.721], [0.512, 2.088, 14.282], [2.666, 4.722, 14.288], [-0.565, 5.385, 14.291], [-3.798, 6.047, 14.284], [-2.712, 2.746, 14.294], [1.593, 8.026, 14.298], [5.896, 4.057, 14.295], [-1.314, 1.388, 12.89], [0.841, 4.039, 12.881], [-2.388, 4.695, 12.886], [-5.619, 5.35, 12.888], [2.993, 6.682, 12.891], [-0.236, 7.339, 12.891], [4.073, 3.372, 12.885], [0.0, 0.0, 9.964], [2.153, 2.644, 9.964], [-1.077, 3.306, 9.964], [-4.307, 3.967, 9.964], [4.307, 5.289, 9.964], [1.077, 5.95, 9.964], [-2.153, 6.611, 9.964], [0.359, 1.983, 8.55], [2.512, 4.628, 8.55], [-0.718, 5.289, 8.55], [-3.948, 5.95, 8.55], [-2.871, 2.644, 8.55], [1.436, 7.934, 8.55], [5.742, 3.967, 8.55], [-1.436, 1.322, 7.133], [0.718, 3.967, 7.133], [-2.512, 4.628, 7.133], [-5.742, 5.289, 7.133], [2.871, 6.611, 7.133], [-0.359, 7.272, 7.133], [3.948, 3.306, 7.133]]}}, {"contact_thickness": "2 layers", "contact_strains": [0.034, -0.0232], "area_A2": 122.07, "weight": 0.473, "values": {"electron_barrier_eV": 1.807, "hole_barrier_eV": 0.064, "work_function_of_slab_underside_eV": 5.904, "vacuum_level_change_on_adding_sheet_eV": -0.763, "rigid_work_of_separation_J_per_m2": 0.38, "spacing_between_outer_planes_A": 3.082}, "largest_force_eV_per_A": 0.038, "structure_from_learned_potential": {"cell_A": [[3.768, 9.256, 0.0], [-11.305, 4.628, 0.0], [0.0, 0.0, 28.385]], "symbols": ["Ge", "Ge", "Se", "Se", "Ge", "Ge", "Se", "Se", "Ge", "Ge", "Se", "Se", "Ge", "Ge", "Se", "Se", "Ge", "Ge", "Se", "Se", "Ge", "Ge", "Se", "Se", "Ge", "Ge", "Se", "Se", "S", "S", "S", "S", "S", "S", "S", "S", "S", "S", "S", "S", "Ti", "Ti", "Ti", "Ti", "Ti", "Ti", "Ti", "Ti", "Ti", "Ti", "Ti", "Ti", "S", "S", "S", "S", "S", "S", "S", "S", "S", "S", "S", "S", "S", "S", "S", "S", "S", "S", "S", "S", "S", "S", "S", "S", "Ti", "Ti", "Ti", "Ti", "Ti", "Ti", "Ti", "Ti", "Ti", "Ti", "Ti", "Ti", "S", "S", "S", "S", "S", "S", "S", "S", "S", "S", "S", "S"], "positions_A": [[-5.093, 12.352, 18.689], [-3.199, 14.678, 21.372], [-5.083, 12.957, 21.175], [-3.189, 15.232, 18.91], [-5.067, 16.995, 18.735], [-3.186, 19.317, 21.343], [-5.07, 17.585, 21.212], [-3.193, 19.855, 18.877], [-1.321, 12.395, 18.735], [0.578, 14.68, 21.385], [-1.31, 12.952, 21.23], [0.578, 15.187, 18.911], [-1.301, 16.935, 18.693], [0.578, 19.31, 21.316], [-1.304, 17.586, 21.156], [0.574, 19.898, 18.865], [2.446, 7.673, 18.652], [4.334, 10.053, 21.331], [2.454, 8.333, 21.123], [4.348, 10.654, 18.88], [2.458, 12.403, 18.75], [4.348, 14.687, 21.37], [2.465, 12.951, 21.24], [4.348, 15.186, 18.894], [2.457, 16.903, 18.644], [4.335, 19.308, 21.309], [2.459, 17.586, 21.106], [4.344, 19.924, 18.865], [-5.768, 2.381, 15.669], [-7.983, 5.074, 15.656], [-0.119, 0.056, 15.662], [-2.317, 2.762, 15.665], [-4.534, 5.461, 15.663], [-6.722, 8.153, 15.678], [1.13, 3.143, 15.668], [-1.076, 5.846, 15.674], [-3.263, 8.535, 15.686], [-5.454, 11.249, 15.669], [2.391, 6.232, 15.675], [0.2, 8.923, 15.68], [-4.197, 3.53, 14.243], [-6.394, 6.224, 14.248], [-9.842, 5.833, 14.244], [-0.74, 3.917, 14.248], [-2.946, 6.611, 14.254], [-5.133, 9.306, 14.264], [-8.589, 8.922, 14.255], [0.505, 7.002, 14.262], [-1.675, 9.686, 14.278], [-7.655, 3.146, 14.242], [-7.345, 12.015, 14.253], [-1.988, 0.822, 14.254], [-6.054, 4.29, 12.846], [-8.256, 6.995, 12.849], [-0.407, 1.978, 12.852], [-2.6, 4.68, 12.851], [-4.802, 7.381, 12.854], [-6.992, 10.07, 12.864], [0.856, 5.064, 12.859], [-1.347, 7.764, 12.86], [-3.537, 10.451, 12.868], [-9.511, 3.901, 12.845], [2.106, 8.143, 12.854], [-3.858, 1.583, 12.864], [-5.652, 2.314, 9.811], [-7.851, 5.014, 9.811], [0.0, 0.0, 9.811], [-2.198, 2.7, 9.811], [-4.396, 5.399, 9.811], [-6.594, 8.099, 9.811], [1.256, 3.085, 9.811], [-0.942, 5.785, 9.811], [-3.14, 8.484, 9.811], [-5.338, 11.184, 9.811], [2.512, 6.17, 9.811], [0.314, 8.87, 9.811], [-4.082, 3.471, 8.406], [-6.28, 6.17, 8.406], [-9.735, 5.785, 8.406], [-0.628, 3.857, 8.406], [-2.826, 6.556, 8.406], [-5.024, 9.256, 8.406], [-8.479, 8.87, 8.406], [0.628, 6.942, 8.406], [-1.57, 9.641, 8.406], [-7.537, 3.085, 8.406], [-7.223, 11.955, 8.406], [-1.884, 0.771, 8.406], [-5.966, 4.242, 7.0], [-8.165, 6.942, 7.0], [-0.314, 1.928, 7.0], [-2.512, 4.628, 7.0], [-4.71, 7.328, 7.0], [-6.909, 10.027, 7.0], [0.942, 5.014, 7.0], [-1.256, 7.713, 7.0], [-3.454, 10.413, 7.0], [-9.421, 3.857, 7.0], [2.198, 8.099, 7.0], [-3.768, 1.543, 7.0]]}, "structure_after_dft": {"cell_A": [[3.768, 9.256, 0.0], [-11.305, 4.628, 0.0], [0.0, 0.0, 28.385]], "symbols": ["Ge", "Ge", "Se", "Se", "Ge", "Ge", "Se", "Se", "Ge", "Ge", "Se", "Se", "Ge", "Ge", "Se", "Se", "Ge", "Ge", "Se", "Se", "Ge", "Ge", "Se", "Se", "Ge", "Ge", "Se", "Se", "S", "S", "S", "S", "S", "S", "S", "S", "S", "S", "S", "S", "Ti", "Ti", "Ti", "Ti", "Ti", "Ti", "Ti", "Ti", "Ti", "Ti", "Ti", "Ti", "S", "S", "S", "S", "S", "S", "S", "S", "S", "S", "S", "S", "S", "S", "S", "S", "S", "S", "S", "S", "S", "S", "S", "S", "Ti", "Ti", "Ti", "Ti", "Ti", "Ti", "Ti", "Ti", "Ti", "Ti", "Ti", "Ti", "S", "S", "S", "S", "S", "S", "S", "S", "S", "S", "S", "S"], "positions_A": [[-5.104, 12.358, 18.604], [-3.2, 14.661, 21.306], [-5.085, 12.944, 21.104], [-3.182, 15.239, 18.848], [-5.054, 17.0, 18.688], [-3.182, 19.327, 21.238], [-5.064, 17.593, 21.173], [-3.198, 19.848, 18.766], [-1.325, 12.401, 18.665], [0.574, 14.664, 21.318], [-1.311, 12.936, 21.173], [0.584, 15.188, 18.844], [-1.289, 16.938, 18.626], [0.582, 19.323, 21.207], [-1.3, 17.602, 21.095], [0.565, 19.9, 18.755], [2.439, 7.672, 18.558], [4.336, 10.041, 21.262], [2.453, 8.329, 21.039], [4.352, 10.663, 18.82], [2.466, 12.406, 18.7], [4.35, 14.684, 21.286], [2.468, 12.946, 21.201], [4.348, 15.18, 18.806], [2.46, 16.902, 18.567], [4.341, 19.309, 21.219], [2.459, 17.596, 21.032], [4.341, 19.93, 18.78], [-5.736, 2.373, 15.622], [-7.956, 5.033, 15.627], [-0.091, 0.036, 15.635], [-2.297, 2.736, 15.626], [-4.499, 5.447, 15.629], [-6.698, 8.128, 15.647], [1.162, 3.139, 15.638], [-1.049, 5.817, 15.632], [-3.23, 8.529, 15.653], [-5.431, 11.225, 15.625], [2.421, 6.228, 15.631], [0.218, 8.887, 15.646], [-4.179, 3.467, 14.197], [-6.348, 6.234, 14.224], [-9.82, 5.777, 14.232], [-0.694, 3.922, 14.214], [-2.927, 6.554, 14.221], [-5.076, 9.317, 14.24], [-8.566, 8.866, 14.225], [0.552, 7.007, 14.212], [-1.646, 9.634, 14.244], [-7.611, 3.148, 14.196], [-7.325, 11.951, 14.203], [-1.934, 0.83, 14.238], [-6.028, 4.265, 12.818], [-8.224, 6.98, 12.832], [-0.377, 1.944, 12.835], [-2.565, 4.668, 12.823], [-4.776, 7.35, 12.833], [-6.96, 10.054, 12.835], [0.882, 5.03, 12.83], [-1.314, 7.752, 12.829], [-3.512, 10.42, 12.838], [-9.477, 3.895, 12.818], [2.134, 8.117, 12.824], [-3.82, 1.568, 12.833], [-5.652, 2.314, 9.902], [-7.851, 5.014, 9.902], [0.0, 0.0, 9.902], [-2.198, 2.7, 9.902], [-4.396, 5.399, 9.902], [-6.594, 8.099, 9.902], [1.256, 3.085, 9.902], [-0.942, 5.785, 9.902], [-3.14, 8.484, 9.902], [-5.338, 11.184, 9.902], [2.512, 6.17, 9.902], [0.314, 8.87, 9.902], [-4.082, 3.471, 8.502], [-6.28, 6.17, 8.502], [-9.735, 5.785, 8.502], [-0.628, 3.857, 8.502], [-2.826, 6.556, 8.502], [-5.024, 9.256, 8.502], [-8.479, 8.87, 8.502], [0.628, 6.942, 8.502], [-1.57, 9.641, 8.502], [-7.537, 3.085, 8.502], [-7.223, 11.955, 8.502], [-1.884, 0.771, 8.502], [-5.966, 4.242, 7.101], [-8.165, 6.942, 7.101], [-0.314, 1.928, 7.101], [-2.512, 4.628, 7.101], [-4.71, 7.328, 7.101], [-6.909, 10.027, 7.101], [0.942, 5.014, 7.101], [-1.256, 7.713, 7.101], [-3.454, 10.413, 7.101], [-9.421, 3.857, 7.101], [2.198, 8.099, 7.101], [-3.768, 1.543, 7.101]]}}], "notes_on_the_results": {"notes": ["in the slab's own method the sheet's valence edge lies at +0.07 eV from the Fermi level, so with 0.1 eV of smearing holes enter that band and hold the Fermi level there; the hole barrier uses HSE06's edge with its spin–orbit shift, which lies at −0.13 eV from that one"]}, "run_times": ["starting structure from the learned potential PET-MAD, 2 runs (58 to 100 atoms): 24 to 45 s each on 16 vCPUs (AMD EPYC, Intel Xeon).", "r²SCAN+rVV10 relaxation in our DFT code (58 atoms): 268 s on 16 vCPUs (Intel Xeon).", "r²SCAN+rVV10 single point in our DFT code (58 atoms): 241 s on 16 vCPUs (Intel Xeon).", "r²SCAN+rVV10 single points on the whole and its two parts in our DFT code (58 atoms): 63 s on 16 vCPUs (AMD EPYC).", "r²SCAN+rVV10 relaxation in our DFT code (100 atoms): 474 s on 60 vCPUs (AMD EPYC).", "r²SCAN+rVV10 single point in our DFT code (100 atoms): 85 s on 60 vCPUs (AMD EPYC).", "r²SCAN+rVV10 single points on the whole and its two parts in our DFT code (100 atoms): 102 s on 60 vCPUs (AMD EPYC)."]}